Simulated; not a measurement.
{"material": "amorphous SiO₂/largely crystalline HfO₂ with an oxide layer of Pa", "family": "dipole layers between amorphous silica and largely crystalline hafnia", "design": {"dopant": "Pa", "codopant": null, "share": 50}, "added_cations_1e14_per_cm2": {"Pa": 7.26}, "method": "Learned potentials made this structure. NEP89 quenched the two films, and PET-MAD relaxed them, and then, with every mass set to 25 u, melted the middle of the stack at 5000 K, held it at 3200 K for 4.5 ps, cooled it to 1400 K in 9 ps and then to 100 K, and relaxed it. r²SCAN at 500 eV (PAW, Γ point, dipole correction) then relaxed it for up to 12 steps, towards 0.12 eV/Å. Atoms tagged 0 stayed where the potentials put them, and those tagged 2 moved as one body. The undoped stacks' and crystalline oxides' values were calculated beforehand in the DFT code, with the same PAW files. A threshold shift is the vacuum step of a blank, which is the same stack with a layer of HfO₂, less this stack's.", "check_against_measurements": "This method missed its check: for six elements, differences between mean shifts were 0.32 V off, where 0.25 was allowed and predicting no change gives 0.44. That supports a large change's direction, and not its size. The other quantities are unchecked. No measured shift was compared for Pa.", "limits": "There is no silicon channel, gate metal or fixed charge, and the layer was put at the interface by hand. The potentials have no explicit long-range electrostatics. PET-MAD's energies favour large dipoles more than r²SCAN's do, so it probably exaggerates differences between layers. The slab's free faces can set its gap. The melt's height is fixed by an assumed volume for each oxide, which the added thickness mostly repeats.", "note": "This is one small glass. Its step scatters from glass to glass by 0.6 to 1.2 V, depending on the layer, so only the mean of many is a prediction. A state's shares are as the DFT code divides it among the atoms, and another division would give other shares.", "zero_of_the_shifts": "The blank only adds HfO₂ to HfO₂, which should shift nothing, yet its vacuum step lies 0.26 ± 0.05 V from that of the stack with no layer, for an unknown cause. So the zero of these shifts is unsure by about that much, and those from the blank were mostly more negative than the measured ones.", "threshold_shift_of_all_cells_V": {"mean": -0.263, "standard_error": 0.056, "cells": 127, "mean_from_the_stack_with_no_layer": 0.001}, "r2SCAN": {"vacuum_step_hafnia_less_silica_eV": -2.273, "slab_gap_eV": 2.447, "highest_filled_state_shares": {"O": 0.95, "Si": 0.03, "Hf": 0.01, "Pa": 0.01}, "lowest_empty_state_shares": {"O": 0.11, "Si": 0.0, "Hf": 0.02, "Pa": 0.87}, "threshold_shift_V": 0.647, "largest_force_left_eV_per_angstrom": 0.08, "dopants": {"Pa": {"effective_coordination_number": 5.45, "oxygen_bond_angstrom": 2.182, "share_of_its_oxygens_on_Si": 0.24, "share_of_its_oxygens_on_Hf": 0.62}}, "Si_O_Si_bridges": 42, "oxygens_on_one_Si": 12, "O_O_bonds": 0}, "structure_from_the_learned_potentials": {"cell_angstrom": [10.5, 10.5, 30.0], "elements": "O Si O O O O O O O O O O O Si Si Si O O Si Si O O O O Si Si O Si Si O Si O Si O O O O Si O Si Si O O O Si O O O O O Si O O O O O O O Si O Si O Si O O Si Si Si Si O O O O Hf O O O Hf O O O Hf O O Hf O O Hf Hf O O Hf O O O O Hf O O O O Hf Hf O Hf O Hf Hf O Hf O O O Hf O O Hf O O Hf O O O Hf Hf O Hf O O O O Hf Hf O O Hf O O O O O Hf O O O O O O Pa Pa O O O Pa Pa O O O Pa Pa O O O O O O O Pa O O Pa O", "tags": "1001100011101111001100100000111001101100011111010110100111100001110011001211212221112211222111111221212222212112122211212211211122122112211122211111111111111111111111111111", "positions_angstrom": [[9.276, 10.48, 12.029], [8.002, 7.991, 6.211], [7.133, 3.147, 7.582], [7.827, 6.608, 9.675], [2.561, 5.975, 11.1], [8.863, 3.274, 5.674], [6.727, 7.056, 5.824], [1.797, 2.548, 8.661], [0.946, 9.172, 11.379], [7.629, 10.381, 20.122], [3.43, 4.072, 12.933], [3.029, 1.208, 6.747], [8.707, 8.269, 13.421], [6.334, 10.108, 14.884], [9.917, 3.768, 11.891], [4.814, 1.049, 17.322], [7.755, 9.486, 5.55], [6.931, 1.698, 5.325], [4.252, 3.348, 11.715], [4.564, 0.234, 12.264], [6.109, 5.636, 7.957], [7.339, 0.576, 7.686], [0.241, 2.964, 10.723], [2.779, 5.827, 8.563], [5.842, 5.8, 6.37], [6.678, 1.872, 8.452], [9.803, 2.257, 8.13], [6.895, 0.259, 6.127], [4.587, 9.111, 9.74], [5.301, 5.504, 15.438], [2.414, 8.739, 11.838], [10.271, 7.116, 8.342], [10.006, 3.238, 6.812], [9.741, 0.922, 18.845], [5.816, 3.776, 11.646], [5.298, 10.439, 6.129], [5.045, 5.899, 10.202], [7.158, 2.924, 11.362], [10.113, 4.796, 7.257], [2.876, 5.554, 6.963], [8.895, 7.682, 9.001], [7.056, 2.037, 9.997], [8.427, 3.923, 11.246], [5.172, 10.137, 10.871], [10.167, 9.911, 10.789], [7.956, 10.14, 17.444], [8.03, 8.326, 7.796], [3.606, 3.78, 10.286], [1.516, 6.285, 6.378], [5.935, 8.543, 18.529], [9.085, 9.83, 13.497], [4.183, 9.732, 8.295], [7.363, 2.017, 12.675], [0.881, 2.665, 6.162], [4.234, 6.1, 6.24], [9.251, 8.834, 10.041], [7.933, 0.009, 14.546], [3.301, 8.458, 10.491], [3.501, 5.387, 9.974], [3.01, 3.944, 6.77], [10.464, 6.344, 6.918], [6.355, 4.455, 5.555], [4.367, 0.51, 7.333], [9.802, 3.012, 13.362], [0.207, 0.561, 9.798], [6.225, 6.547, 9.307], [2.219, 2.569, 7.081], [7.271, 3.165, 5.969], [0.38, 2.108, 9.362], [5.75, 8.094, 9.296], [9.401, 7.14, 5.912], [5.075, 1.674, 8.235], [4.185, 7.573, 20.934], [9.242, 10.0, 24.247], [5.514, 10.441, 13.532], [5.829, 0.56, 16.111], [5.742, 8.537, 22.853], [9.682, 10.414, 20.502], [2.242, 0.76, 22.667], [2.243, 3.285, 22.855], [7.493, 0.794, 24.622], [9.109, 3.874, 20.769], [0.704, 7.571, 21.117], [5.975, 3.044, 14.871], [7.491, 7.418, 23.143], [3.99, 6.045, 24.614], [8.77, 1.831, 16.497], [2.362, 8.462, 20.407], [2.243, 10.002, 24.248], [3.993, 8.852, 24.674], [9.24, 0.754, 22.664], [5.715, 6.139, 20.443], [7.54, 2.3, 20.998], [9.21, 8.242, 16.411], [3.545, 0.066, 17.314], [0.236, 6.411, 14.811], [5.717, 3.022, 20.241], [3.992, 0.794, 24.618], [2.242, 8.535, 22.856], [2.72, 5.616, 14.775], [5.743, 6.011, 22.662], [0.065, 6.658, 19.43], [3.992, 2.17, 23.147], [9.242, 3.28, 22.858], [5.742, 4.754, 24.243], [7.489, 3.604, 24.673], [3.991, 7.421, 23.145], [7.601, 4.913, 17.94], [7.491, 8.852, 24.67], [1.912, 5.706, 12.911], [7.01, 7.759, 20.933], [0.494, 3.601, 24.673], [4.06, 2.049, 21.016], [5.743, 10.003, 24.247], [9.244, 8.531, 22.855], [0.49, 6.042, 24.623], [7.847, 1.478, 18.325], [4.597, 4.558, 20.536], [9.246, 6.004, 22.662], [2.22, 1.378, 20.446], [2.236, 6.009, 22.664], [3.993, 3.604, 24.673], [8.668, 6.355, 18.848], [8.008, 8.232, 18.112], [0.492, 7.415, 23.148], [9.058, 3.409, 18.785], [9.735, 10.336, 16.365], [5.829, 5.85, 18.474], [0.493, 8.851, 24.675], [7.492, 6.045, 24.614], [3.674, 10.085, 20.266], [2.242, 4.753, 24.246], [7.491, 2.167, 23.148], [1.797, 7.598, 18.758], [0.489, 5.44, 17.723], [0.493, 2.166, 23.147], [5.742, 3.286, 22.852], [2.206, 7.67, 13.01], [7.298, 4.766, 20.474], [1.178, 10.125, 20.373], [5.745, 0.76, 22.666], [9.242, 4.752, 24.247], [0.49, 0.792, 24.619], [1.879, 2.461, 18.85], [0.136, 5.15, 12.244], [0.144, 4.972, 20.446], [3.175, 1.484, 14.797], [6.254, 8.545, 15.269], [5.741, 9.557, 20.432], [7.986, 3.024, 14.488], [9.549, 8.663, 19.391], [10.371, 10.186, 14.423], [8.607, 4.489, 16.202], [8.588, 6.656, 14.874], [1.683, 6.729, 16.364], [3.399, 5.984, 17.3], [5.675, 0.955, 18.766], [3.35, 8.19, 15.737], [5.08, 7.148, 16.636], [2.362, 10.324, 15.472], [1.045, 9.139, 16.541], [0.31, 2.052, 21.072], [7.321, 6.688, 16.77], [4.222, 1.767, 11.993], [1.818, 3.656, 16.062], [3.146, 9.991, 12.623], [4.346, 2.585, 17.083], [0.478, 3.129, 17.445], [7.86, 5.149, 13.768], [0.813, 1.166, 16.483], [3.96, 3.755, 15.321], [6.596, 3.177, 18.371]]}, "structure_after_r2SCAN": {"cell_angstrom": [10.5, 10.5, 30.0], "elements": "O Si O O O O O O O O O O O Si Si Si O O Si Si O O O O Si Si O Si Si O Si O Si O O O O Si O Si Si O O O Si O O O O O Si O O O O O O O Si O Si O Si O O Si Si Si Si O O O O Hf O O O Hf O O O Hf O O Hf O O Hf Hf O O Hf O O O O Hf O O O O Hf Hf O Hf O Hf Hf O Hf O O O Hf O O Hf O O Hf O O O Hf Hf O Hf O O O O Hf Hf O O Hf O O O O O Hf O O O O O O Pa Pa O O O Pa Pa O O O Pa Pa O O O O O O O Pa O O Pa O", "tags": "1001100011101111001100100000111001101100011111010110100111100001110011001211212221112211222111111221212222212112122211212211211122122112211122211111111111111111111111111111", "positions_angstrom": [[9.447, 10.472, 12.009], [8.002, 7.991, 6.211], [7.133, 3.147, 7.582], [7.841, 6.6, 9.679], [2.585, 5.997, 11.095], [8.863, 3.274, 5.674], [6.727, 7.056, 5.824], [1.797, 2.548, 8.661], [1.026, 9.087, 11.308], [7.964, 10.096, 19.85], [3.519, 4.045, 12.91], [3.029, 1.208, 6.747], [8.92, 8.24, 13.475], [6.534, 10.166, 14.792], [9.99, 3.717, 11.823], [5.112, 1.101, 17.197], [7.755, 9.486, 5.55], [6.931, 1.698, 5.325], [4.319, 3.357, 11.657], [4.637, 0.246, 12.22], [6.109, 5.636, 7.957], [7.339, 0.576, 7.686], [0.288, 2.861, 10.706], [2.779, 5.827, 8.563], [5.842, 5.8, 6.37], [6.678, 1.872, 8.452], [9.803, 2.257, 8.13], [6.895, 0.259, 6.127], [4.651, 9.111, 9.717], [5.598, 5.546, 15.304], [2.489, 8.713, 11.818], [10.271, 7.116, 8.342], [10.006, 3.238, 6.812], [10.078, 0.725, 18.566], [5.876, 3.806, 11.579], [5.298, 10.439, 6.129], [5.053, 5.934, 10.202], [7.215, 2.948, 11.311], [10.113, 4.796, 7.257], [2.876, 5.554, 6.963], [8.895, 7.682, 9.001], [7.079, 2.023, 9.987], [8.504, 3.915, 11.18], [5.263, 10.117, 10.861], [10.256, 9.866, 10.734], [8.28, 9.951, 17.24], [8.03, 8.326, 7.796], [3.637, 3.8, 10.256], [1.516, 6.285, 6.378], [6.197, 8.437, 18.431], [9.256, 9.818, 13.469], [4.183, 9.732, 8.295], [7.419, 2.041, 12.622], [0.881, 2.665, 6.162], [4.234, 6.1, 6.24], [9.256, 8.819, 10.055], [8.037, 0.09, 14.302], [3.402, 8.436, 10.502], [3.519, 5.41, 9.96], [3.01, 3.944, 6.77], [10.464, 6.344, 6.918], [6.355, 4.455, 5.555], [4.367, 0.51, 7.333], [9.897, 2.904, 13.265], [0.282, 0.484, 9.707], [6.244, 6.548, 9.297], [2.219, 2.569, 7.081], [7.271, 3.165, 5.969], [0.399, 2.05, 9.324], [5.797, 8.101, 9.248], [9.401, 7.14, 5.912], [5.075, 1.674, 8.235], [4.473, 7.342, 20.763], [9.56, 9.711, 24.048], [5.501, 10.445, 13.566], [6.247, 0.7, 16.051], [6.059, 8.248, 22.655], [10.019, 10.298, 20.296], [2.559, 0.47, 22.468], [2.56, 2.996, 22.656], [7.81, 0.504, 24.424], [9.368, 3.691, 20.602], [1.043, 7.285, 20.937], [6.129, 3.085, 14.765], [7.808, 7.129, 22.944], [4.308, 5.755, 24.416], [9.126, 1.727, 16.36], [2.653, 8.239, 20.238], [2.56, 9.713, 24.049], [4.311, 8.563, 24.476], [9.558, 0.465, 22.465], [5.964, 5.92, 20.254], [7.882, 2.04, 20.778], [9.68, 8.012, 16.452], [3.926, 0.027, 17.078], [0.504, 6.269, 14.66], [6.021, 2.803, 20.03], [4.31, 0.505, 24.42], [2.56, 8.246, 22.657], [2.978, 5.649, 14.694], [6.06, 5.722, 22.463], [0.368, 6.416, 19.248], [4.309, 1.88, 22.949], [9.559, 2.991, 22.66], [6.06, 4.464, 24.045], [7.806, 3.315, 24.475], [4.308, 7.131, 22.946], [7.878, 4.801, 17.799], [7.808, 8.563, 24.471], [1.985, 5.696, 12.909], [7.309, 7.537, 20.713], [0.811, 3.312, 24.475], [4.392, 1.792, 20.838], [6.06, 9.714, 24.048], [9.561, 8.242, 22.657], [0.807, 5.753, 24.425], [8.139, 1.323, 18.094], [4.87, 4.314, 20.286], [9.563, 5.714, 22.464], [2.556, 1.145, 20.229], [2.554, 5.719, 22.466], [4.31, 3.314, 24.474], [8.948, 6.178, 18.779], [8.326, 8.121, 18.104], [0.809, 7.126, 22.95], [9.342, 3.226, 18.631], [10.173, 10.156, 16.416], [6.116, 5.732, 18.304], [0.81, 8.562, 24.476], [7.809, 5.756, 24.416], [3.998, 9.844, 20.048], [2.559, 4.463, 24.048], [7.808, 1.878, 22.95], [2.089, 7.441, 18.57], [0.805, 5.356, 17.524], [0.81, 1.877, 22.949], [6.059, 2.997, 22.654], [2.312, 7.685, 13.032], [7.544, 4.537, 20.294], [1.49, 9.9, 20.157], [6.062, 0.471, 22.467], [9.56, 4.462, 24.048], [0.807, 0.502, 24.42], [2.162, 2.264, 18.698], [0.242, 5.073, 12.184], [0.443, 4.711, 20.233], [3.478, 1.549, 14.736], [6.46, 8.629, 15.241], [6.042, 9.401, 20.317], [8.153, 2.915, 14.422], [9.937, 8.489, 19.266], [10.53, 10.148, 14.423], [8.909, 4.428, 16.097], [8.901, 6.545, 14.821], [1.959, 6.772, 16.25], [3.71, 5.916, 17.087], [5.944, 0.884, 18.66], [3.651, 8.155, 15.662], [5.373, 7.149, 16.528], [2.728, 10.334, 15.267], [1.456, 9.069, 16.387], [0.614, 1.734, 20.881], [7.614, 6.672, 16.669], [4.307, 1.768, 11.902], [2.054, 3.604, 15.946], [3.195, 10.02, 12.582], [4.599, 2.619, 17.023], [0.752, 2.995, 17.3], [8.126, 5.03, 13.749], [1.193, 1.078, 16.344], [4.192, 3.839, 15.244], [6.922, 3.031, 18.156]]}, "run_times": ["melt and quench of 2 cells with the learned potential PET-MAD, 64 runs (172 atoms): 2,159 to 5,336 s each on 4 vCPUs (AMD EPYC, Intel Xeon).", "r²SCAN relaxation, 128 runs (172 atoms): 265 to 5,356 s each on 16 vCPUs (AMD EPYC, Intel Xeon).", "HSE06 single point, 4 runs (172 atoms): 489 to 1,378 s each on 16 vCPUs (AMD EPYC, Intel Xeon)."]}